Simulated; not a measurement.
{"series": "The coherent twin boundary on (1 1 1) in fcc Ag, by biaxial strain", "what_changes": "the biaxial strain", "about": "These values are gathered from the members' own records, and the series may have further members that aren't given here. A pair of members is compared in the methods that have both. The methods disagree on it if two put it in opposite orders, each by more than any stated margin, and it's otherwise too close to tell if one is within that margin. Signs are counted likewise. A percentage is null where the mean size is within the margin. Agreement between methods doesn't show that they're right.", "quantities": [{"quantity": "the fault's energy, in mJ/m²", "methods_and_checks": [{"for": ["−2% of biaxial strain", "+2% of biaxial strain"], "about": "r²SCAN relaxed a member in the DFT code, with plane waves and PAW, and any other functional is a single point on that structure, scaled to its own volume but for HSE06 and TASK. The strain lies in the fault's plane, and the crystal is free along the normal. Against measured intrinsic faults in eight fcc metals, three of them from compilations, the median error was 7% (11 mJ/m²) in r²SCAN, 9% in PBEsol and 21% in RPBE. Other stackings weren't checked, nor any hcp metal but Co. The effect of strain or of carriers hasn't been checked against measurements."}, {"for": ["none"], "about": "r²SCAN relaxed a member in the DFT code, with plane waves and PAW, and any other functional is a single point on that structure, scaled to its own volume but for HSE06 and TASK. Against measured intrinsic faults in eight fcc metals, three of them from compilations, the median error was 7% (11 mJ/m²) in r²SCAN, 9% in PBEsol and 21% in RPBE. Other stackings weren't checked, nor any hcp metal but Co."}], "members": [{"member": "−2% of biaxial strain", "r2SCAN": 8.0, "PBEsol": 10.3, "RPBE": 5.4, "LDA": 11.2}, {"member": "none", "r2SCAN": 9.2, "PBEsol": 12.5, "RPBE": 6.3, "LDA": 14.4}, {"member": "+2% of biaxial strain", "r2SCAN": 12.1, "PBEsol": 16.0, "RPBE": 8.2, "LDA": 19.0}], "agreement": {"margin": 2.0, "all methods": {"on_each_member's_sign": {"agree": 3, "disagree": 0}, "on_each_pair's_order": {"agree": 1, "disagree": 0, "too_close_to_tell": 2}}, "PBEsol against r2SCAN": {"on_each_member's_sign": {"agree": 3, "disagree": 0}, "on_each_pair's_order": {"agree": 2, "disagree": 0, "too_close_to_tell": 1}, "mean_difference": 3.17, "mean_absolute_difference_as_percent_of_the_mean_size": 32.4, "mean_absolute_difference_in_changes_between_members_as_percent_of_their_mean_size": 39.0}, "RPBE against r2SCAN": {"on_each_member's_sign": {"agree": 3, "disagree": 0}, "on_each_pair's_order": {"agree": 1, "disagree": 0, "too_close_to_tell": 2}, "mean_difference": -3.13, "mean_absolute_difference_as_percent_of_the_mean_size": 32.1, "mean_absolute_difference_in_changes_between_members_as_percent_of_their_mean_size": 31.7}, "LDA against r2SCAN": {"on_each_member's_sign": {"agree": 3, "disagree": 0}, "on_each_pair's_order": {"agree": 2, "disagree": 0, "too_close_to_tell": 1}, "mean_difference": 5.1, "mean_absolute_difference_as_percent_of_the_mean_size": 52.2, "mean_absolute_difference_in_changes_between_members_as_percent_of_their_mean_size": 90.2}}}]}